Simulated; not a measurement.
{"formula": "BaY2MgO5", "space_group": "Immm", "property": "Bader charges", "method": {"name": "r²SCAN, with Bader's analysis of the density", "program": "our DFT code", "known_error": "In our tests on over 100 crystals, our DFT code's and VASP's mean charges of an element differed by 0.01 e in the median, and by about 0.3 e at most, in perchlorates, where our DFT code's match a calculation with all the electrons."}, "notes": ["Sites are numbered by element in the order of the structure's list, and are given only where an element's atoms differ by 0.05 e or more.", "A Bader charge is not an oxidation state: in a salt it's usually smaller, and in an alloy it also counts how the atoms share the space.", "Our own script averages the atoms' charges, and gives any maximum of the density on a bond between two like atoms of a non-metal or metalloid to those atoms.", "The remaining notes are on the crystal's structure and ground state.", "The gap in r²SCAN is typically 20 to 30% too narrow, by our tests."], "structure": {"cell": {"a": 3.769, "b": 5.78, "c": 11.361}, "sites": [["Ba", "2a", 0, 0, 0], ["Y", "4j", 0.5, 0, 0.2953], ["Mg", "2c", 0.5, 0.5, 0], ["O", "2d", 0.5, 0, 0.5], ["O", "8l", 0, 0.2398, 0.3514]], "relaxed_in": "r²SCAN", "starting_structure": "a calculated one, made by putting other elements into a structure from the Materials Project or the Crystallography Open Database and relaxing it with the learned potential PET-OMat"}, "values": {"mean_charges_e": {"Ba": 1.54, "Y": 2.17, "Mg": 1.74, "O": -1.52}, "charges_of_unlike_sites_e": {"O1": -1.58, "O2": -1.51}, "mean_basin_volumes_Å3": {"Ba": 23.2, "Y": 12.5, "Mg": 4.4, "O": 14.3}}, "ground_state": {"method": "r²SCAN", "program": "our DFT code", "energy_above_hull_meV_per_atom": 21, "magnetic_order": "none"}, "run_times": {"this_property": ["Our DFT code, r²SCAN single point with Bader charges (9 atoms, 320 k-points): 12 s on 4 vCPUs (AMD EPYC)."]}}